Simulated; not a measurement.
{"material": "amorphous Zr₀.₆Si₀.₄O₂ on GaN", "family": "amorphous insulators on GaN and silicon carbide", "design": {"channel": "GaN", "host": "Zr", "guest": "Si", "share": 0.4, "nitrogen": 0}, "what": "one periodic stack of amorphous Zr₀.₆Si₀.₄O₂ and GaN(0001), with two interfaces", "formula": "Ga120Zr22H18N120O83Si15", "method": "Quenched from the melt with the learned potential PET-MAD, and partly relaxed in r²SCAN with the channel's inner planes held. The barriers use this stack's line-up, HSE06 edges for the channel, and dielectric-dependent PBE0 edges for the vibrating glass. The channel is two mirrored halves, whose backs are capped with hydrogen and face each other across a gap.", "check_against_measurements": {"summary": "Barriers for holes were compared with 18 photoemission values from three groups, mostly of simple oxides on GaN. A change of insulator within one group's values was 0.63 eV off, against 1.03 eV for predicting no change, but among the metal oxides alone it was hardly better than predicting no change. Barriers for electrons failed the same check (1.6 eV off, no better than no change), and oxynitrides, the interface's own dipole and the other properties are unchecked.", "properties": {"barrier for holes": {"bar": "missed, with an error in a change of 0.63 eV, where 0.5 was allowed and predicting no change gives 1.03", "least_change_taken_as_resolved": "0.65 eV"}}, "failed": {"barrier for electrons": "an error in a change of 1.63 eV, against a bar of 0.50 and 1.60 for predicting no change"}}, "caveats": ["The hybrid's gaps of these glasses can miss those of real films by about 2 eV either way. Silica's is 9.9 eV against a measured 8.9 (Afanas'ev and Stesmans, 2000), and MgO's barriers on GaN are 2.3 eV for holes and 0.1 for electrons, against a measured 1.2 and 2.8 (Supardan and colleagues, 2019)."], "caution": "Some of these results are doubtful; see the notes after them.", "against_photoemission": "This very pair wasn't compared. In the check's ZrO₂ on GaN, the insulator's conduction edge over the channel's valence edge is 0.32 eV below one group's measured value, and the barrier for holes is 0.75 eV above one group's measured value. This design may miss by another amount.", "quench_ps": 13.8, "barriers_ev": {"electrons": 2.121, "holes": 1.451}, "r2scan_gap_at_one_k_point_ev": 2.417, "largest_force_left_ev_angstrom": 0.122, "structure_from_learned_potential": {"lattice_angstrom": [[9.567, 5.524, 0.0], [-9.567, 5.524, 0.0], [0.0, 0.0, 47.047]], "sites_fractional": [["Ga", 0.0024, 0.4997, 0.5939], ["Ga", 0.1668, 0.8409, 0.5962], ["Ga", 0.0003, 0.0017, 0.5999], ["Ga", 0.1707, 0.3358, 0.5959], ["Ga", 0.333, 0.6671, 0.5958], ["Ga", 0.3479, 0.1681, 0.5974], ["Ga", 0.5055, 0.5049, 0.597], ["Ga", 0.6653, 0.8325, 0.5947], ["Ga", 0.504, 0.0002, 0.5949], ["Ga", 0.6767, 0.3385, 0.5944], ["Ga", 0.8346, 0.6683, 0.5959], ["Ga", 0.8344, 0.1666, 0.595], ["N", 0.1681, 0.6726, 0.5833], ["N", 0.3376, 0.0022, 0.5821], ["N", 0.1742, 0.1666, 0.586], ["N", 0.3362, 0.5017, 0.5824], ["N", 0.4969, 0.8324, 0.5817], ["N", 0.5067, 0.3374, 0.5828], ["N", 0.6688, 0.6675, 0.5819], ["N", 0.836, 0.0, 0.583], ["N", 0.6706, 0.1683, 0.5813], ["N", 0.8386, 0.5042, 0.5816], ["N", 0.998, 0.8376, 0.5829], ["N", 0.0038, 0.3309, 0.5815], ["Ga", 0.1674, 0.6683, 0.5413], ["Ga", 0.3339, 0.0006, 0.541], ["Ga", 0.1674, 0.1658, 0.5424], ["Ga", 0.3341, 0.5004, 0.5412], ["Ga", 0.4993, 0.8331, 0.5407], ["Ga", 0.5005, 0.334, 0.5413], ["Ga", 0.6667, 0.6663, 0.541], ["Ga", 0.8343, 0.9998, 0.5415], ["Ga", 0.6672, 0.1667, 0.5405], ["Ga", 0.8337, 0.5007, 0.5405], ["Ga", 0.9992, 0.8343, 0.5416], ["Ga", 0.0005, 0.3325, 0.5406], ["N", 0.0, 0.5, 0.5276], ["N", 0.1667, 0.8333, 0.5276], ["N", 0.0, 0.0, 0.5276], ["N", 0.1667, 0.3333, 0.5276], ["N", 0.3333, 0.6667, 0.5276], ["N", 0.3333, 0.1667, 0.5276], ["N", 0.5, 0.5, 0.5276], ["N", 0.6667, 0.8333, 0.5276], ["N", 0.5, 0.0, 0.5276], ["N", 0.6667, 0.3333, 0.5276], ["N", 0.8333, 0.6667, 0.5276], ["N", 0.8333, 0.1667, 0.5276], ["Ga", 0.0, 0.5, 0.486], ["Ga", 0.1667, 0.8333, 0.486], ["Ga", 0.0, 0.0, 0.486], ["Ga", 0.1667, 0.3333, 0.486], ["Ga", 0.3333, 0.6667, 0.486], ["Ga", 0.3333, 0.1667, 0.486], ["Ga", 0.5, 0.5, 0.486], ["Ga", 0.6667, 0.8333, 0.486], ["Ga", 0.5, 0.0, 0.486], ["Ga", 0.6667, 0.3333, 0.486], ["Ga", 0.8333, 0.6667, 0.486], ["Ga", 0.8333, 0.1667, 0.486], ["N", 0.1667, 0.6667, 0.4724], ["N", 0.3333, 1.0, 0.4724], ["N", 0.1667, 0.1667, 0.4724], ["N", 0.3333, 0.5, 0.4724], ["N", 0.5, 0.8333, 0.4724], ["N", 0.5, 0.3333, 0.4724], ["N", 0.6667, 0.6667, 0.4724], ["N", 0.8333, 1.0, 0.4724], ["N", 0.6667, 0.1667, 0.4724], ["N", 0.8333, 0.5, 0.4724], ["N", 0.0, 0.8333, 0.4724], ["N", 1.0, 0.3333, 0.4724], ["Ga", 0.1667, 0.6667, 0.4308], ["Ga", 0.3333, 1.0, 0.4308], ["Ga", 0.1667, 0.1667, 0.4308], ["Ga", 0.3333, 0.5, 0.4308], ["Ga", 0.5, 0.8333, 0.4308], ["Ga", 0.5, 0.3333, 0.4308], ["Ga", 0.6667, 0.6667, 0.4308], ["Ga", 0.8333, 1.0, 0.4308], ["Ga", 0.6667, 0.1667, 0.4308], ["Ga", 0.8333, 0.5, 0.4308], ["Ga", 0.0, 0.8333, 0.4308], ["Ga", 1.0, 0.3333, 0.4308], ["N", 0.0, 0.5, 0.4172], ["N", 0.1667, 0.8333, 0.4172], ["N", 0.0, 0.0, 0.4172], ["N", 0.1667, 0.3333, 0.4172], ["N", 0.3333, 0.6667, 0.4172], ["N", 0.3333, 0.1667, 0.4172], ["N", 0.5, 0.5, 0.4172], ["N", 0.6667, 0.8333, 0.4172], ["N", 0.5, 0.0, 0.4172], ["N", 0.6667, 0.3333, 0.4172], ["N", 0.8333, 0.6667, 0.4172], ["N", 0.8333, 0.1667, 0.4172], ["Ga", 0.0, 0.5, 0.3756], ["Ga", 0.1667, 0.8333, 0.3756], ["Ga", 0.0, 0.0, 0.3756], ["Ga", 0.1667, 0.3333, 0.3756], ["Ga", 0.3333, 0.6667, 0.3756], ["Ga", 0.3333, 0.1667, 0.3756], ["Ga", 0.5, 0.5, 0.3756], ["Ga", 0.6667, 0.8333, 0.3756], ["Ga", 0.5, 0.0, 0.3756], ["Ga", 0.6667, 0.3333, 0.3756], ["Ga", 0.8333, 0.6667, 0.3756], ["Ga", 0.8333, 0.1667, 0.3756], ["N", 0.1667, 0.6667, 0.362], ["N", 0.3333, 1.0, 0.362], ["N", 0.1667, 0.1667, 0.362], ["N", 0.3333, 0.5, 0.362], ["N", 0.5, 0.8333, 0.362], ["N", 0.5, 0.3333, 0.362], ["N", 0.6667, 0.6667, 0.362], ["N", 0.8333, 1.0, 0.362], ["N", 0.6667, 0.1667, 0.362], ["N", 0.8333, 0.5, 0.362], ["N", 0.0, 0.8333, 0.362], ["N", 1.0, 0.3333, 0.362], ["H", 0.3333, 1.0, 0.3403], ["H", 0.1667, 0.1667, 0.3403], ["H", 0.3333, 0.5, 0.3403], ["H", 0.5, 0.8333, 0.3403], ["H", 0.6667, 0.6667, 0.3403], ["H", 0.6667, 0.1667, 0.3403], ["H", 0.8333, 0.5, 0.3403], ["H", 0.0, 0.8333, 0.3403], ["H", 1.0, 0.3333, 0.3403], ["Ga", 0.9921, 0.4966, 0.0007], ["Ga", 0.1595, 0.8313, 0.9997], ["Ga", 0.9901, 0.9919, 0.0026], ["Ga", 0.1681, 0.3318, 0.9994], ["Ga", 0.3271, 0.6615, 0.9996], ["Ga", 0.3265, 0.1629, 0.0014], ["Ga", 0.4985, 0.5019, 0.9999], ["Ga", 0.6617, 0.8297, 0.0011], ["Ga", 0.4942, 0.0012, 0.9987], ["Ga", 0.6604, 0.3282, 0.001], ["Ga", 0.8287, 0.6623, 0.0007], ["Ga", 0.8297, 0.1621, 0.0005], ["N", 0.1607, 0.664, 0.0129], ["N", 0.3271, 0.997, 0.0139], ["N", 0.1588, 0.1621, 0.0137], ["N", 0.3295, 0.4973, 0.0143], ["N", 0.4939, 0.8326, 0.0123], ["N", 0.495, 0.3315, 0.0133], ["N", 0.6653, 0.6664, 0.0144], ["N", 0.8264, 0.9958, 0.0154], ["N", 0.6634, 0.1637, 0.0136], ["N", 0.827, 0.494, 0.0148], ["N", 0.9934, 0.8278, 0.0149], ["N", 0.9996, 0.3317, 0.0124], ["Ga", 0.1661, 0.6666, 0.0547], ["Ga", 0.3326, 0.9993, 0.0551], ["Ga", 0.1657, 0.1666, 0.0553], ["Ga", 0.333, 0.4997, 0.0552], ["Ga", 0.4992, 0.8336, 0.0545], ["Ga", 0.4998, 0.3338, 0.0551], ["Ga", 0.6669, 0.6669, 0.0554], ["Ga", 0.8323, 0.9993, 0.056], ["Ga", 0.6663, 0.1661, 0.055], ["Ga", 0.8327, 0.4994, 0.0557], ["Ga", 0.9993, 0.8322, 0.0556], ["Ga", 0.0004, 0.3332, 0.0546], ["N", 0.0, 0.5, 0.0688], ["N", 0.1667, 0.8333, 0.0688], ["N", 0.0, 0.0, 0.0688], ["N", 0.1667, 0.3333, 0.0688], ["N", 0.3333, 0.6667, 0.0688], ["N", 0.3333, 0.1667, 0.0688], ["N", 0.5, 0.5, 0.0688], ["N", 0.6667, 0.8333, 0.0688], ["N", 0.5, 0.0, 0.0688], ["N", 0.6667, 0.3333, 0.0688], ["N", 0.8333, 0.6667, 0.0688], ["N", 0.8333, 0.1667, 0.0688], ["Ga", 0.0, 0.5, 0.1104], ["Ga", 0.1667, 0.8333, 0.1104], ["Ga", 0.0, 0.0, 0.1104], ["Ga", 0.1667, 0.3333, 0.1104], ["Ga", 0.3333, 0.6667, 0.1104], ["Ga", 0.3333, 0.1667, 0.1104], ["Ga", 0.5, 0.5, 0.1104], ["Ga", 0.6667, 0.8333, 0.1104], ["Ga", 0.5, 0.0, 0.1104], ["Ga", 0.6667, 0.3333, 0.1104], ["Ga", 0.8333, 0.6667, 0.1104], ["Ga", 0.8333, 0.1667, 0.1104], ["N", 0.1667, 0.6667, 0.124], ["N", 0.3333, 1.0, 0.124], ["N", 0.1667, 0.1667, 0.124], ["N", 0.3333, 0.5, 0.124], ["N", 0.5, 0.8333, 0.124], ["N", 0.5, 0.3333, 0.124], ["N", 0.6667, 0.6667, 0.124], ["N", 0.8333, 1.0, 0.124], ["N", 0.6667, 0.1667, 0.124], ["N", 0.8333, 0.5, 0.124], ["N", 0.0, 0.8333, 0.124], ["N", 1.0, 0.3333, 0.124], ["Ga", 0.1667, 0.6667, 0.1656], ["Ga", 0.3333, 1.0, 0.1656], ["Ga", 0.1667, 0.1667, 0.1656], ["Ga", 0.3333, 0.5, 0.1656], ["Ga", 0.5, 0.8333, 0.1656], ["Ga", 0.5, 0.3333, 0.1656], ["Ga", 0.6667, 0.6667, 0.1656], ["Ga", 0.8333, 1.0, 0.1656], ["Ga", 0.6667, 0.1667, 0.1656], ["Ga", 0.8333, 0.5, 0.1656], ["Ga", 0.0, 0.8333, 0.1656], ["Ga", 1.0, 0.3333, 0.1656], ["N", 0.0, 0.5, 0.1792], ["N", 0.1667, 0.8333, 0.1792], ["N", 0.0, 0.0, 0.1792], ["N", 0.1667, 0.3333, 0.1792], ["N", 0.3333, 0.6667, 0.1792], ["N", 0.3333, 0.1667, 0.1792], ["N", 0.5, 0.5, 0.1792], ["N", 0.6667, 0.8333, 0.1792], ["N", 0.5, 0.0, 0.1792], ["N", 0.6667, 0.3333, 0.1792], ["N", 0.8333, 0.6667, 0.1792], ["N", 0.8333, 0.1667, 0.1792], ["Ga", 0.0, 0.5, 0.2208], ["Ga", 0.1667, 0.8333, 0.2208], ["Ga", 0.0, 0.0, 0.2208], ["Ga", 0.1667, 0.3333, 0.2208], ["Ga", 0.3333, 0.6667, 0.2208], ["Ga", 0.3333, 0.1667, 0.2208], ["Ga", 0.5, 0.5, 0.2208], ["Ga", 0.6667, 0.8333, 0.2208], ["Ga", 0.5, 0.0, 0.2208], ["Ga", 0.6667, 0.3333, 0.2208], ["Ga", 0.8333, 0.6667, 0.2208], ["Ga", 0.8333, 0.1667, 0.2208], ["N", 0.1667, 0.6667, 0.2344], ["N", 0.3333, 1.0, 0.2344], ["N", 0.1667, 0.1667, 0.2344], ["N", 0.3333, 0.5, 0.2344], ["N", 0.5, 0.8333, 0.2344], ["N", 0.5, 0.3333, 0.2344], ["N", 0.6667, 0.6667, 0.2344], ["N", 0.8333, 1.0, 0.2344], ["N", 0.6667, 0.1667, 0.2344], ["N", 0.8333, 0.5, 0.2344], ["N", 0.0, 0.8333, 0.2344], ["N", 1.0, 0.3333, 0.2344], ["H", 0.3333, 1.0, 0.2561], ["H", 0.1667, 0.1667, 0.2561], ["H", 0.3333, 0.5, 0.2561], ["H", 0.5, 0.8333, 0.2561], ["H", 0.6667, 0.6667, 0.2561], ["H", 0.6667, 0.1667, 0.2561], ["H", 0.8333, 0.5, 0.2561], ["H", 0.0, 0.8333, 0.2561], ["H", 1.0, 0.3333, 0.2561], ["O", 0.0043, 0.4658, 0.6314], ["O", 0.5714, 0.2608, 0.7255], ["O", 0.4289, 0.207, 0.6373], ["Zr", 0.1171, 0.9355, 0.6693], ["O", 0.5861, 0.6237, 0.9014], ["O", 0.121, 0.1344, 0.9235], ["Zr", 0.7622, 0.6006, 0.6724], ["Zr", 0.3239, 0.8476, 0.9056], ["O", 0.9731, 0.2285, 0.6778], ["Zr", 0.8922, 0.3594, 0.6631], ["O", 0.7751, 0.9716, 0.6775], ["O", 0.8207, 0.6225, 0.9628], ["Si", 0.2575, 0.2573, 0.94], ["Si", 0.202, 0.2169, 0.8387], ["O", 0.5078, 0.5451, 0.9629], ["O", 0.5246, 0.9773, 0.8354], ["O", 0.5791, 0.4461, 0.8671], ["Si", 0.8191, 0.9867, 0.95], ["O", 0.1889, 0.8266, 0.6895], ["Zr", 0.1489, 0.669, 0.7722], ["O", 0.1897, 0.3539, 0.6361], ["O", 0.2056, 0.3548, 0.7228], ["O", 0.3404, 0.5005, 0.6756], ["Si", 0.8891, 0.4825, 0.8484], ["O", 0.2143, 0.7764, 0.8108], ["Zr", 0.977, 0.1687, 0.894], ["O", 0.3151, 0.5175, 0.9132], ["O", 0.1305, 0.8418, 0.9622], ["O", 0.6246, 0.8169, 0.6318], ["O", 0.2836, 0.8281, 0.8635], ["O", 0.6506, 0.6898, 0.686], ["Zr", 0.3106, 0.9773, 0.8317], ["O", 0.313, 0.6393, 0.6359], ["Si", 0.334, 0.4517, 0.7441], ["O", 0.8663, 0.5002, 0.6859], ["O", 0.8683, 0.6122, 0.8573], ["O", 0.6918, 0.1866, 0.8052], ["O", 0.7212, 0.5437, 0.7225], ["O", 0.2285, 0.1412, 0.677], ["O", 0.4548, 0.4144, 0.7373], ["O", 0.4334, 0.7758, 0.6947], ["O", 0.1976, 0.3415, 0.9593], ["O", 0.4799, 0.8252, 0.9144], ["O", 0.958, 0.48, 0.9604], ["O", 0.8214, 0.1202, 0.8674], ["Zr", 0.4959, 0.672, 0.9355], ["Zr", 0.0021, 0.2497, 0.726], ["Si", 0.7315, 0.3489, 0.7989], ["O", 0.5931, 0.0294, 0.725], ["O", 0.7562, 0.3788, 0.7659], ["O", 0.188, 0.0655, 0.8339], ["Zr", 0.7707, 0.6155, 0.8922], ["O", 0.5543, 0.108, 0.9019], ["Si", 0.8919, 0.0882, 0.6568], ["O", 0.8414, 0.9949, 0.9166], ["O", 0.352, 0.5756, 0.855], ["O", 0.3711, 0.3363, 0.8377], ["O", 0.1648, 0.5192, 0.8005], ["O", 0.044, 0.5139, 0.8572], ["O", 0.117, 0.5081, 0.6776], ["O", 0.8783, 0.4581, 0.814], ["Si", 0.552, 0.0309, 0.8019], ["Zr", 0.4761, 0.1674, 0.9334], ["O", 0.5435, 0.4019, 0.6847], ["O", 0.2817, 0.003, 0.9167], ["Zr", 0.6523, 0.1345, 0.8646], ["O", 0.8265, 0.6497, 0.6342], ["O", 0.2918, 0.795, 0.7445], ["O", 0.5009, 0.504, 0.6358], ["O", 0.8335, 0.162, 0.6346], ["Si", 0.5692, 0.4038, 0.7192], ["O", 0.6991, 0.3195, 0.6338], ["Zr", 0.2296, 0.6896, 0.7054], ["O", 0.4157, 0.0478, 0.7958], ["Zr", 0.5108, 0.8359, 0.7424], ["O", 0.9221, 0.7978, 0.6881], ["O", 0.9459, 0.9606, 0.9637], ["O", 0.0777, 0.5361, 0.7335], ["O", 0.1605, 0.9027, 0.6317], ["O", 0.315, 0.1785, 0.9619], ["O", 0.6699, 0.3391, 0.9606], ["Si", 0.5183, 0.331, 0.8415], ["O", 0.2853, 0.3947, 0.7762], ["O", 0.8215, 0.2806, 0.7165], ["O", 0.5565, 0.9188, 0.7815], ["O", 0.9768, 0.6618, 0.7619], ["O", 0.3771, 0.6137, 0.7424], ["Zr", 0.4013, 0.4621, 0.8809], ["O", 0.0127, 0.2924, 0.7681], ["Zr", 0.8103, 0.8749, 0.7096], ["Zr", 0.8743, 0.4999, 0.735], ["O", 0.7934, 0.4824, 0.9161], ["O", 0.6281, 0.1861, 0.6778], ["O", 0.4801, 0.0445, 0.9616], ["O", 0.8303, 0.1269, 0.9627], ["O", 0.3129, 0.6443, 0.9608], ["Zr", 0.5117, 0.706, 0.6627], ["O", 0.7613, 0.3399, 0.8612], ["O", 0.6739, 0.8127, 0.7396], ["O", 0.9571, 0.057, 0.7254], ["O", 0.1582, 0.6668, 0.9139], ["O", 0.1158, 0.2587, 0.8169], ["Zr", 0.2253, 0.6373, 0.8407], ["O", 0.9326, 0.7918, 0.9067], ["O", 0.6727, 0.8461, 0.9606], ["O", 0.0101, 0.3358, 0.9125], ["O", 0.9805, 0.0254, 0.6401], ["O", 0.5154, 0.0281, 0.6333], ["O", 0.1655, 0.2488, 0.8704], ["Si", 0.6485, 0.1802, 0.7127], ["Zr", 0.0741, 0.9258, 0.9328], ["Si", 0.2173, 0.4942, 0.6541], ["O", 0.4709, 0.1721, 0.8508], ["Si", 0.5594, 0.1775, 0.6464], ["O", 0.3877, 0.3167, 0.9173], ["Zr", 0.3624, 0.3316, 0.6626], ["Si", 0.1391, 0.3627, 0.7906], ["O", 0.6089, 0.3734, 0.8125], ["Zr", 0.1442, 0.5059, 0.9338], ["Si", 0.8138, 0.484, 0.95]]}, "structure_after_r2scan": {"lattice_angstrom": [[9.567, 5.524, 0.0], [-9.567, 5.524, 0.0], [0.0, 0.0, 47.047]], "sites_fractional": [["Ga", 0.0032, 0.5004, 0.5941], ["Ga", 0.1675, 0.8418, 0.5964], ["Ga", 0.001, 0.0029, 0.5998], ["Ga", 0.1712, 0.3365, 0.5961], ["Ga", 0.3334, 0.6674, 0.5959], ["Ga", 0.3482, 0.1688, 0.5973], ["Ga", 0.5058, 0.5054, 0.597], ["Ga", 0.6659, 0.8332, 0.5949], ["Ga", 0.5047, 0.0012, 0.5951], ["Ga", 0.6774, 0.3393, 0.5945], ["Ga", 0.8354, 0.6691, 0.5957], ["Ga", 0.8349, 0.1672, 0.5951], ["N", 0.1687, 0.6733, 0.5834], ["N", 0.3384, 0.0031, 0.5822], ["N", 0.1749, 0.1676, 0.5859], ["N", 0.3364, 0.5023, 0.5824], ["N", 0.4974, 0.8331, 0.5819], ["N", 0.5076, 0.3382, 0.5829], ["N", 0.6693, 0.6682, 0.582], ["N", 0.8366, 0.0009, 0.5831], ["N", 0.6714, 0.1692, 0.5814], ["N", 0.8395, 0.5046, 0.5816], ["N", 0.9993, 0.839, 0.583], ["N", 0.0043, 0.3316, 0.5817], ["Ga", 0.1675, 0.6684, 0.5414], ["Ga", 0.334, 0.0006, 0.5411], ["Ga", 0.1676, 0.166, 0.5425], ["Ga", 0.3341, 0.5004, 0.5412], ["Ga", 0.4993, 0.8332, 0.5409], ["Ga", 0.5008, 0.3343, 0.5414], ["Ga", 0.6668, 0.6664, 0.5411], ["Ga", 0.8343, 0.9999, 0.5416], ["Ga", 0.6673, 0.1668, 0.5406], ["Ga", 0.8339, 0.5009, 0.5406], ["Ga", 0.9994, 0.8345, 0.5417], ["Ga", 0.0005, 0.3326, 0.5407], ["N", 0.0, 0.5, 0.5276], ["N", 0.1667, 0.8333, 0.5276], ["N", 0.0, 0.0, 0.5276], ["N", 0.1667, 0.3333, 0.5276], ["N", 0.3333, 0.6667, 0.5276], ["N", 0.3333, 0.1667, 0.5276], ["N", 0.5, 0.5, 0.5276], ["N", 0.6667, 0.8333, 0.5276], ["N", 0.5, 0.0, 0.5276], ["N", 0.6667, 0.3333, 0.5276], ["N", 0.8333, 0.6667, 0.5276], ["N", 0.8333, 0.1667, 0.5276], ["Ga", 0.0, 0.5, 0.486], ["Ga", 0.1667, 0.8333, 0.486], ["Ga", 0.0, 0.0, 0.486], ["Ga", 0.1667, 0.3333, 0.486], ["Ga", 0.3333, 0.6667, 0.486], ["Ga", 0.3333, 0.1667, 0.486], ["Ga", 0.5, 0.5, 0.486], ["Ga", 0.6667, 0.8333, 0.486], ["Ga", 0.5, 0.0, 0.486], ["Ga", 0.6667, 0.3333, 0.486], ["Ga", 0.8333, 0.6667, 0.486], ["Ga", 0.8333, 0.1667, 0.486], ["N", 0.1667, 0.6667, 0.4724], ["N", 0.3333, 1.0, 0.4724], ["N", 0.1667, 0.1667, 0.4724], ["N", 0.3333, 0.5, 0.4724], ["N", 0.5, 0.8333, 0.4724], ["N", 0.5, 0.3333, 0.4724], ["N", 0.6667, 0.6667, 0.4724], ["N", 0.8333, 1.0, 0.4724], ["N", 0.6667, 0.1667, 0.4724], ["N", 0.8333, 0.5, 0.4724], ["N", 0.0, 0.8333, 0.4724], ["N", 1.0, 0.3333, 0.4724], ["Ga", 0.1667, 0.6667, 0.4308], ["Ga", 0.3333, 1.0, 0.4308], ["Ga", 0.1667, 0.1667, 0.4308], ["Ga", 0.3333, 0.5, 0.4308], ["Ga", 0.5, 0.8333, 0.4308], ["Ga", 0.5, 0.3333, 0.4308], ["Ga", 0.6667, 0.6667, 0.4308], ["Ga", 0.8333, 1.0, 0.4308], ["Ga", 0.6667, 0.1667, 0.4308], ["Ga", 0.8333, 0.5, 0.4308], ["Ga", 0.0, 0.8333, 0.4308], ["Ga", 1.0, 0.3333, 0.4308], ["N", 0.0, 0.5, 0.4172], ["N", 0.1667, 0.8333, 0.4172], ["N", 0.0, 0.0, 0.4172], ["N", 0.1667, 0.3333, 0.4172], ["N", 0.3333, 0.6667, 0.4172], ["N", 0.3333, 0.1667, 0.4172], ["N", 0.5, 0.5, 0.4172], ["N", 0.6667, 0.8333, 0.4172], ["N", 0.5, 0.0, 0.4172], ["N", 0.6667, 0.3333, 0.4172], ["N", 0.8333, 0.6667, 0.4172], ["N", 0.8333, 0.1667, 0.4172], ["Ga", 0.0, 0.5, 0.3756], ["Ga", 0.1667, 0.8333, 0.3756], ["Ga", 0.0, 0.0, 0.3756], ["Ga", 0.1667, 0.3333, 0.3756], ["Ga", 0.3333, 0.6667, 0.3756], ["Ga", 0.3333, 0.1667, 0.3756], ["Ga", 0.5, 0.5, 0.3756], ["Ga", 0.6667, 0.8333, 0.3756], ["Ga", 0.5, 0.0, 0.3756], ["Ga", 0.6667, 0.3333, 0.3756], ["Ga", 0.8333, 0.6667, 0.3756], ["Ga", 0.8333, 0.1667, 0.3756], ["N", 0.1667, 0.6667, 0.362], ["N", 0.3333, 1.0, 0.362], ["N", 0.1667, 0.1667, 0.362], ["N", 0.3333, 0.5, 0.362], ["N", 0.5, 0.8333, 0.362], ["N", 0.5, 0.3333, 0.362], ["N", 0.6667, 0.6667, 0.362], ["N", 0.8333, 1.0, 0.362], ["N", 0.6667, 0.1667, 0.362], ["N", 0.8333, 0.5, 0.362], ["N", 0.0, 0.8333, 0.362], ["N", 1.0, 0.3333, 0.362], ["H", 0.3333, 1.0, 0.3403], ["H", 0.1667, 0.1667, 0.3403], ["H", 0.3333, 0.5, 0.3403], ["H", 0.5, 0.8333, 0.3403], ["H", 0.6667, 0.6667, 0.3403], ["H", 0.6667, 0.1667, 0.3403], ["H", 0.8333, 0.5, 0.3403], ["H", 0.0, 0.8333, 0.3403], ["H", 1.0, 0.3333, 0.3403], ["Ga", 0.9936, 0.4972, 0.0005], ["Ga", 0.1609, 0.8319, 0.9999], ["Ga", 0.9915, 0.9922, 0.0026], ["Ga", 0.1697, 0.3321, 0.9992], ["Ga", 0.3284, 0.6617, 0.9997], ["Ga", 0.3279, 0.1632, 0.0014], ["Ga", 0.4994, 0.5019, 0.9999], ["Ga", 0.6634, 0.8304, 0.0012], ["Ga", 0.4954, 0.002, 0.9986], ["Ga", 0.662, 0.3289, 0.0008], ["Ga", 0.8297, 0.6626, 0.0007], ["Ga", 0.8309, 0.1623, 0.0004], ["N", 0.1619, 0.6643, 0.0129], ["N", 0.3287, 0.9978, 0.014], ["N", 0.1602, 0.1625, 0.0136], ["N", 0.3307, 0.4976, 0.0143], ["N", 0.4954, 0.8333, 0.0122], ["N", 0.4964, 0.3317, 0.0133], ["N", 0.6664, 0.6668, 0.0144], ["N", 0.8279, 0.9962, 0.0154], ["N", 0.6649, 0.1643, 0.0135], ["N", 0.8285, 0.4944, 0.0147], ["N", 0.9944, 0.8281, 0.0149], ["N", 0.0009, 0.3322, 0.0122], ["Ga", 0.1662, 0.6666, 0.0547], ["Ga", 0.3328, 0.9994, 0.0551], ["Ga", 0.1659, 0.1667, 0.0553], ["Ga", 0.3331, 0.4997, 0.0552], ["Ga", 0.4993, 0.8337, 0.0545], ["Ga", 0.4999, 0.3338, 0.055], ["Ga", 0.6671, 0.6669, 0.0554], ["Ga", 0.8324, 0.9994, 0.056], ["Ga", 0.6663, 0.1661, 0.0549], ["Ga", 0.8328, 0.4994, 0.0556], ["Ga", 0.9992, 0.8322, 0.0556], ["Ga", 0.0006, 0.3333, 0.0545], ["N", 0.0, 0.5, 0.0688], ["N", 0.1667, 0.8333, 0.0688], ["N", 0.0, 0.0, 0.0688], ["N", 0.1667, 0.3333, 0.0688], ["N", 0.3333, 0.6667, 0.0688], ["N", 0.3333, 0.1667, 0.0688], ["N", 0.5, 0.5, 0.0688], ["N", 0.6667, 0.8333, 0.0688], ["N", 0.5, 0.0, 0.0688], ["N", 0.6667, 0.3333, 0.0688], ["N", 0.8333, 0.6667, 0.0688], ["N", 0.8333, 0.1667, 0.0688], ["Ga", 0.0, 0.5, 0.1104], ["Ga", 0.1667, 0.8333, 0.1104], ["Ga", 0.0, 0.0, 0.1104], ["Ga", 0.1667, 0.3333, 0.1104], ["Ga", 0.3333, 0.6667, 0.1104], ["Ga", 0.3333, 0.1667, 0.1104], ["Ga", 0.5, 0.5, 0.1104], ["Ga", 0.6667, 0.8333, 0.1104], ["Ga", 0.5, 0.0, 0.1104], ["Ga", 0.6667, 0.3333, 0.1104], ["Ga", 0.8333, 0.6667, 0.1104], ["Ga", 0.8333, 0.1667, 0.1104], ["N", 0.1667, 0.6667, 0.124], ["N", 0.3333, 1.0, 0.124], ["N", 0.1667, 0.1667, 0.124], ["N", 0.3333, 0.5, 0.124], ["N", 0.5, 0.8333, 0.124], ["N", 0.5, 0.3333, 0.124], ["N", 0.6667, 0.6667, 0.124], ["N", 0.8333, 1.0, 0.124], ["N", 0.6667, 0.1667, 0.124], ["N", 0.8333, 0.5, 0.124], ["N", 0.0, 0.8333, 0.124], ["N", 1.0, 0.3333, 0.124], ["Ga", 0.1667, 0.6667, 0.1656], ["Ga", 0.3333, 1.0, 0.1656], ["Ga", 0.1667, 0.1667, 0.1656], ["Ga", 0.3333, 0.5, 0.1656], ["Ga", 0.5, 0.8333, 0.1656], ["Ga", 0.5, 0.3333, 0.1656], ["Ga", 0.6667, 0.6667, 0.1656], ["Ga", 0.8333, 1.0, 0.1656], ["Ga", 0.6667, 0.1667, 0.1656], ["Ga", 0.8333, 0.5, 0.1656], ["Ga", 0.0, 0.8333, 0.1656], ["Ga", 1.0, 0.3333, 0.1656], ["N", 0.0, 0.5, 0.1792], ["N", 0.1667, 0.8333, 0.1792], ["N", 0.0, 0.0, 0.1792], ["N", 0.1667, 0.3333, 0.1792], ["N", 0.3333, 0.6667, 0.1792], ["N", 0.3333, 0.1667, 0.1792], ["N", 0.5, 0.5, 0.1792], ["N", 0.6667, 0.8333, 0.1792], ["N", 0.5, 0.0, 0.1792], ["N", 0.6667, 0.3333, 0.1792], ["N", 0.8333, 0.6667, 0.1792], ["N", 0.8333, 0.1667, 0.1792], ["Ga", 0.0, 0.5, 0.2208], ["Ga", 0.1667, 0.8333, 0.2208], ["Ga", 0.0, 0.0, 0.2208], ["Ga", 0.1667, 0.3333, 0.2208], ["Ga", 0.3333, 0.6667, 0.2208], ["Ga", 0.3333, 0.1667, 0.2208], ["Ga", 0.5, 0.5, 0.2208], ["Ga", 0.6667, 0.8333, 0.2208], ["Ga", 0.5, 0.0, 0.2208], ["Ga", 0.6667, 0.3333, 0.2208], ["Ga", 0.8333, 0.6667, 0.2208], ["Ga", 0.8333, 0.1667, 0.2208], ["N", 0.1667, 0.6667, 0.2344], ["N", 0.3333, 1.0, 0.2344], ["N", 0.1667, 0.1667, 0.2344], ["N", 0.3333, 0.5, 0.2344], ["N", 0.5, 0.8333, 0.2344], ["N", 0.5, 0.3333, 0.2344], ["N", 0.6667, 0.6667, 0.2344], ["N", 0.8333, 1.0, 0.2344], ["N", 0.6667, 0.1667, 0.2344], ["N", 0.8333, 0.5, 0.2344], ["N", 0.0, 0.8333, 0.2344], ["N", 1.0, 0.3333, 0.2344], ["H", 0.3333, 1.0, 0.2561], ["H", 0.1667, 0.1667, 0.2561], ["H", 0.3333, 0.5, 0.2561], ["H", 0.5, 0.8333, 0.2561], ["H", 0.6667, 0.6667, 0.2561], ["H", 0.6667, 0.1667, 0.2561], ["H", 0.8333, 0.5, 0.2561], ["H", 0.0, 0.8333, 0.2561], ["H", 1.0, 0.3333, 0.2561], ["O", 0.0071, 0.4682, 0.6317], ["O", 0.5769, 0.2696, 0.7259], ["O", 0.4315, 0.2102, 0.6373], ["Zr", 0.122, 0.9359, 0.6698], ["O", 0.5887, 0.623, 0.9014], ["O", 0.1251, 0.1352, 0.9234], ["Zr", 0.7674, 0.6047, 0.6723], ["Zr", 0.3365, 0.8555, 0.9053], ["O", 0.9744, 0.23, 0.678], ["Zr", 0.8945, 0.3612, 0.6633], ["O", 0.7781, 0.9741, 0.6777], ["O", 0.824, 0.6245, 0.9627], ["Si", 0.2613, 0.2577, 0.9402], ["Si", 0.2083, 0.2185, 0.8387], ["O", 0.5095, 0.5401, 0.9628], ["O", 0.5317, 0.977, 0.8352], ["O", 0.5835, 0.4453, 0.8672], ["Si", 0.8223, 0.9863, 0.95], ["O", 0.1864, 0.8209, 0.69], ["Zr", 0.1513, 0.6701, 0.7724], ["O", 0.1911, 0.3544, 0.6362], ["O", 0.2057, 0.3545, 0.7226], ["O", 0.3416, 0.5017, 0.6758], ["Si", 0.8955, 0.4836, 0.8491], ["O", 0.2223, 0.7785, 0.8104], ["Zr", 0.983, 0.1699, 0.8942], ["O", 0.3184, 0.5166, 0.9131], ["O", 0.1342, 0.8428, 0.9624], ["O", 0.6275, 0.8204, 0.632], ["O", 0.2931, 0.8316, 0.8631], ["O", 0.6539, 0.6921, 0.6853], ["Zr", 0.3168, 0.9786, 0.8312], ["O", 0.3142, 0.6393, 0.6358], ["Si", 0.3338, 0.4548, 0.7436], ["O", 0.869, 0.5024, 0.6861], ["O", 0.8723, 0.6122, 0.8575], ["O", 0.7001, 0.1885, 0.8059], ["O", 0.7264, 0.5508, 0.7228], ["O", 0.2337, 0.1428, 0.6772], ["O", 0.4588, 0.4236, 0.7367], ["O", 0.4351, 0.7771, 0.6945], ["O", 0.2008, 0.3413, 0.9593], ["O", 0.4867, 0.8249, 0.9151], ["O", 0.9619, 0.483, 0.9601], ["O", 0.827, 0.1206, 0.8675], ["Zr", 0.4994, 0.6705, 0.9357], ["Zr", 0.0026, 0.2506, 0.7264], ["Si", 0.7393, 0.3504, 0.7993], ["O", 0.5917, 0.0341, 0.7252], ["O", 0.7634, 0.3798, 0.7662], ["O", 0.1939, 0.0668, 0.8339], ["Zr", 0.7744, 0.6186, 0.892], ["O", 0.5525, 0.1016, 0.9013], ["Si", 0.8942, 0.0903, 0.6569], ["O", 0.8451, 0.9954, 0.9166], ["O", 0.3573, 0.5758, 0.8551], ["O", 0.3772, 0.3371, 0.8372], ["O", 0.1677, 0.5199, 0.8007], ["O", 0.0518, 0.5184, 0.8578], ["O", 0.1187, 0.5079, 0.6779], ["O", 0.8854, 0.4591, 0.8147], ["Si", 0.5604, 0.033, 0.802], ["Zr", 0.4805, 0.1694, 0.9331], ["O", 0.5487, 0.4073, 0.6845], ["O", 0.2862, 0.0045, 0.9169], ["Zr", 0.6581, 0.1347, 0.8646], ["O", 0.829, 0.6514, 0.634], ["O", 0.2927, 0.7972, 0.7446], ["O", 0.501, 0.5061, 0.6358], ["O", 0.8354, 0.1643, 0.6348], ["Si", 0.5739, 0.4121, 0.7191], ["O", 0.7017, 0.3218, 0.6339], ["Zr", 0.2319, 0.6869, 0.7059], ["O", 0.4252, 0.0516, 0.7959], ["Zr", 0.5115, 0.8395, 0.7421], ["O", 0.9256, 0.8015, 0.6878], ["O", 0.9505, 0.9626, 0.9636], ["O", 0.0785, 0.534, 0.7341], ["O", 0.1641, 0.9039, 0.6321], ["O", 0.3177, 0.1775, 0.9619], ["O", 0.6736, 0.3413, 0.9605], ["Si", 0.5243, 0.3322, 0.8414], ["O", 0.2886, 0.3982, 0.7759], ["O", 0.8228, 0.2826, 0.7164], ["O", 0.5645, 0.9219, 0.7812], ["O", 0.9799, 0.6644, 0.7618], ["O", 0.371, 0.6154, 0.7417], ["Zr", 0.4054, 0.4614, 0.881], ["O", 0.0151, 0.2915, 0.7685], ["Zr", 0.812, 0.8762, 0.7096], ["Zr", 0.8768, 0.5025, 0.7352], ["O", 0.7969, 0.4846, 0.9159], ["O", 0.6282, 0.1891, 0.6781], ["O", 0.4843, 0.0468, 0.9614], ["O", 0.8315, 0.1256, 0.9628], ["O", 0.3159, 0.6431, 0.961], ["Zr", 0.5134, 0.7073, 0.6626], ["O", 0.7695, 0.3404, 0.862], ["O", 0.6703, 0.8112, 0.7386], ["O", 0.9573, 0.0578, 0.7258], ["O", 0.1699, 0.6738, 0.9135], ["O", 0.1217, 0.2605, 0.817], ["Zr", 0.2325, 0.6392, 0.8408], ["O", 0.937, 0.7924, 0.9069], ["O", 0.6765, 0.8447, 0.9607], ["O", 0.015, 0.3369, 0.9125], ["O", 0.9828, 0.0283, 0.64], ["O", 0.5185, 0.0315, 0.6334], ["O", 0.1731, 0.2513, 0.8704], ["Si", 0.65, 0.1852, 0.7128], ["Zr", 0.0792, 0.9265, 0.9329], ["Si", 0.2184, 0.4944, 0.6542], ["O", 0.478, 0.1735, 0.8505], ["Si", 0.5616, 0.1807, 0.6465], ["O", 0.3917, 0.317, 0.9174], ["Zr", 0.3655, 0.3339, 0.6628], ["Si", 0.1428, 0.3641, 0.7907], ["O", 0.6165, 0.3755, 0.8126], ["Zr", 0.1493, 0.5101, 0.9332], ["Si", 0.8171, 0.4861, 0.9498]]}, "definitions": "The barrier for holes is the channel's valence edge less the insulator's, and that for electrons is the insulator's conduction edge less the channel's. By our own rule, the glass's valence edge passes over one filled level for every 20 anions, which in oxides usually puts it 0.2 to 0.7 eV under the highest, and with nitrogen can put it further. Its conduction edge passes over up to as many empty levels that are spread over fewer than ten atoms.", "notes_on_the_results": {"known_limit": "Against 12 measured cases on GaN and SiC, ten of this method's conduction edges were within about 0.8 eV, as often high as low. MgO's was about 3 eV too low, and that of an oxide of Al and Ti 1.5 eV too high. So a change in the barrier for electrons between insulators was no better than predicting none. "}, "run_times": ["r²SCAN and HSE06 on the channel's crystal (4 atoms): 11 s on 16 vCPUs (Intel Xeon).", "melt, quench and vibrations of the glass with PET-MAD, 6 runs (105 atoms): 1,181 to 1,304 s each on 4 vCPUs (Intel Xeon).", "r²SCAN relaxation of the glass in the DFT code, 6 runs (105 atoms): 92 to 478 s each on 16 vCPUs (AMD EPYC, Intel Xeon).", "levels of the glass in the DFT code, once with HSE06 and twice with dielectric-dependent PBE0, 6 runs (105 atoms): 206 to 408 s each on 16 vCPUs (AMD EPYC, Intel Xeon).", "melt and quench of the insulator on the channel with PET-MAD, 10 runs (288 atoms): 1,072 to 1,802 s each on 16 vCPUs (AMD EPYC).", "r²SCAN relaxation of the stack in the DFT code, 10 runs (378 atoms): 328 to 845 s each on 16 vCPUs (AMD EPYC, Intel Xeon)."]}